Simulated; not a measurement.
{"formula": "WSi2", "space_group": "I4/mmm", "property": "the elastic constants, and the bulk, shear and Young's moduli", "method": {"name": "small strains, starting from the crystal as relaxed in r²SCAN+D3", "program": "our DFT code", "run_in": "r²SCAN+D3", "as_run": ["Our DFT code strained the relaxed crystal, in r²SCAN+D3."], "in_general": "The cell is strained slightly along each independent direction, its atoms are relaxed, and the elastic constants are read from the stresses, in the ground state's own method and magnetic order. The moduli are Hill's means for a dense polycrystal at 0 K. They say how a perfect crystal gives at first, and nothing of when it yields or breaks. Our DFT code, VASP or ABINIT gives the forces and stresses, and our own scripts fit the constants to them. Outside our DFT code they also relax the atoms, and they correct VASP's stress for its cutoff."}, "notes": ["Our DFT code strained the relaxed crystal, in r²SCAN+D3."], "values": {"bulk_modulus_in_GPa": 243, "shear_modulus_in_GPa": 216, "Young's_modulus_in_GPa": 500}, "structure": {"cell": {"a": 3.195, "c": 7.773}, "sites": [["W", "2a", 0, 0, 0], ["Si", "4e", 0, 0, 0.3347]], "relaxed_in": "r²SCAN+D3", "starting_structure": "a measured one from the Crystallography Open Database"}, "notes_on_the_results": {"notes": ["Elastic constants in GPa (atoms relaxed under strains of about 2%, x along a and y in the plane of a and b): C₁₁ = 465, C₁₂ = 125, C₁₃ = 102, C₃₃ = 608, C₄₄ = 229, C₆₆ = 228.", "A polycrystal, by Hill's mean: bulk modulus 243 GPa, shear modulus 216 GPa, Young's modulus 500 GPa, Poisson's ratio 0.16."]}, "run_times": {"this_calculation": ["Our DFT code, r²SCAN+D3 relaxation in a fixed cell for the elastic constants, 4 runs (3 atoms, 23×23×23 k-mesh, 3 steps): 13 to 49 s each on 16 vCPUs, summing to 1.9 min."]}}